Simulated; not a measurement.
{"formula": "CaIn3Sn", "space_group": "Cmcm", "property": "optical response and colour of a metal", "method": {"name": "r²SCAN", "program": "dft", "known_error": "In our tests on 21 metals, its reflectance near 633 nm missed the measured one by 4 percentage points in the median, but by 19 to 28 in copper, TiN and AuAl₂, and in an earlier test by 38 in VN."}, "notes": ["The spectrum is that of independent particles, without local fields or spin–orbit coupling. The free electrons' damping isn't calculated, but taken as 0.1 eV. The transitions between bands are smeared by 0.1 eV, and their lifetimes, which would smooth peaks and dips, are left out.", "A reflectance is a flat surface's at normal incidence, and the colour is that of its mirror reflection in daylight. They and ε are means over polarisations. The film is free-standing and has that mean ε, and the sunlight is AM1.5G. The sphere is far smaller than the wavelength, and a value for a range is a mean over photon energy.", "The lowest plasmon is taken as the first energy at which ε₁ rises through zero with an ε₂ under 2, or under 5 if that zero is sharp. The strongest peak of energy loss can lie far higher. Over 8 eV ε₁ often grazes zero, so the plasmon can be many eV wide, and another zero could have counted. Its energy hasn't been tested against measurement.", "The remaining notes are on the crystal's structure and ground state.", "r²SCAN puts grey tin, the reference for Sn, about 0.1 eV per atom too far below white tin, the metal (against the real difference in Mehl et al., arXiv:2010.07168). So a metal's formation energy can be about 0.1 eV too high for each Sn atom, as our fit to measured intermetallics also finds, with a wide scatter. That changes its energy above the hull only where elemental Sn is a competing phase."], "structure": {"cell": {"a": 4.757, "b": 16.581, "c": 6.89}, "sites": [["Ca", "4c", 0, 0.214, 0.25], ["In", "4c", 0, 0.0167, 0.25], ["In", "8f", 0, 0.4038, 0.5127], ["Sn", "4c", 0, 0.8425, 0.25]], "relaxed_in": "r²SCAN", "starting_structure": "a calculated one from the Alexandria database"}, "values": {"unscreened_plasma_energy_of_free_electrons_eV": 4.63, "least_unscreened_plasma_energy_over_polarisations_eV": 3.17, "polarisation_of_plasmon_and_onset": "along a", "lowest_plasmon_eV": 11.61, "interband_onset_eV": null, "reflectance_percent": {"450 nm": 74, "550 nm": 72, "633 nm": 70, "650 nm": 70}, "permittivity_at_633_nm": {"ε1": -11, "ε2": 29}, "interband_ε2": {"0.5 eV": 118, "0.75 eV": 71, "1 eV": 59, "1.25 eV": 40, "1.5 eV": 36, "2 eV": 29, "3 eV": 13, "5 eV": 3.2}, "plasmonic_quality_−ε1/ε2_at_633_nm": 0.39, "colour_CIELAB": {"L*": 88, "a*": -1, "b*": -1, "C*": 2}, "sunlight_absorbed_by_an_opaque_piece_percent": 28, "daylight_through_a_10_nm_film_percent": 14, "width_of_hyperbolic_range_eV": 0.0, "absorption_of_a_small_sphere_in_water_um2_per_um3": {"400 to 700 nm": 9.0, "700 to 1350 nm": 2.8}, "mean_interband_ε2_from_800_to_2500_nm": 60}, "ground_state": {"method": "r²SCAN", "program": "dft", "energy_above_hull_meV_per_atom": 52, "magnetic_order": "none"}, "notes_on_the_results": {"notes": ["The free electrons' plasma energy is 4.63 eV (5.4 along a, 3.2 along b and 5.0 along c). The plasmon is given for light polarised along a, where the crystal conducts best. With the transitions between bands, the lowest plasmon lies at 11.61 eV, where that polarisation's ε₁ rises through zero and ε₂, with the free electrons' part, is 0.15.", "For light polarised along a, the ε₂ of the transitions between bands is already over 1 at 0.3 eV, the lowest energy that is looked at, so no onset is given. A clear window, in which it stays under 1 just above the plasmon, is looked for only where the plasmon lies under 5 eV.", "At 633 nm, by axis, ε is −26 + 22i along a, 8.4 + 34i along b and −16 + 30i along c. Depending on the polarisation, it reflects 79% along a, 59% along b and 71% along c, a contrast of 20 points.", "The absorption of a small sphere of it in water has no strong, clear peak between 0.5 and 5 eV, but rises to 104 μm² per μm³ by 5 eV. The sphere's plasmon needs ε₁ near −3.5 and a small ε₂.", "From 0.72 eV to 2.21 eV, ε₁ is negative for one polarisation and positive for another, and that is the widest of several such stretches. But to count as hyperbolic it has to be larger in size than ε₂ in both, and no such range is 0.05 eV wide. Within that stretch it comes nearest at 1.60 eV, where ε is −34 + 33i along a, 15 + 28i along b and −24 + 40i along c.", "The remaining notes are on the crystal's structure and ground state.", "The crystal's relaxation began in space group Cmc2_1 with 10 atoms in the primitive cell, and ended within 0.03 Å of the higher symmetry of space group Cmcm."]}, "run_times": {"this_property": ["r²SCAN single point with independent-particle optics (10 atoms, 216 k-points, 108-point k-mesh for the optics, 149 bands, k·p interpolation between the k-points): 2.9 min on 4 vCPUs (AMD EPYC)."]}}